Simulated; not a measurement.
{"formula": "Ca2GaSbO6", "space_group": "P2_1/c", "property": "lattice thermal conductivity", "of": {"temperature_K": 300}, "method": {"name": "the phonons' Boltzmann equation with three-phonon, four-phonon and isotope scattering, and wave-like tunnelling between branches, on forces from r²SCAN", "program": "The DFT code, phono3py 4.13 and FourPhonon 1.3, with our own scripts for the force constants", "known_error": "In our test of r²SCAN near 300 K on 44 crystals that are bonded in three dimensions, it lay typically 13% above single crystals' measured values and 50% above polycrystals', and one in ten was off by a factor of 2."}, "notes": ["The crystal is taken as perfectly ordered, and any mixing of its elements on one kind of site, as in a solid solution, would usually lower the conductivity, and greatly if their masses differ widely.", "The conductivity is a mean over directions, for the perfect lattice as it is at 0 K, whether or not that survives to this temperature.", "The force constants were fitted to the forces in 70 randomly displaced supercells, with Born charges found by perturbation theory with r²SCAN.", "The strongest bonds set the cubic forces' share, which says little of a loosely held atom.", "The carriers' medians are weighted by the heat that each mode carries, and that of the free path needn't be the product of the other two. These medians follow whichever modes still carry the heat, so more scattering can raise them.", "Branches are counted from the lowest at each wavevector.", "The phonons' mesh has 315 wavevectors, and a listed mode's share of the heat is that of all its equivalent wavevectors together. The modes nearest Γ also stand for the longer waves that the mesh misses, so their shares, and those of the lowest frequencies, depend on the mesh.", "Tunnelling between branches is in the conductivity, and is left out of the shares of the heat and of the medians.", "An element's sites are numbered in the order in which the structure lists them.", "Wavevectors q are in the reciprocal axes of the conventional cell.", "The values leave out spin–orbit coupling.", "The remaining notes are on the crystal's structure and ground state.", "The gap in r²SCAN is typically 20 to 30% too narrow, by our tests."], "structure": {"cell": {"a": 5.403, "b": 5.51, "c": 9.382, "beta": 124.98}, "sites": [["Ca", "4e", 0.2378, 0.0476, 0.7492], ["Ga", "2a", 0, 0, 0], ["Sb", "2d", 0.5, 0, 0.5], ["O", "4e", 0.1601, 0.2058, 0.4551], ["O", "4e", 0.2505, 0.7072, 0.454], ["O", "4e", 0.3372, 0.0256, 0.25]], "relaxed_in": "r²SCAN", "starting_structure": "a calculated one from the Alexandria database"}, "values": {"conductivity_W_per_m_K": 6.7, "conductivity_by_axis_W_per_m_K": {"a": 6.5, "b": 6.1, "c": 7.0}, "principal_conductivities_W_per_m_K": [6.1, 6.5, 7.3], "isotopically_pure_conductivity_W_per_m_K": 6.7, "conductivity_in_100_nm_grains_W_per_m_K": 4.8, "conductivity_by_axis_within_one_100_nm_grain_W_per_m_K": {"a": 4.8, "b": 4.5, "c": 5.1}, "frequency_below_which_heat_is_carried_in_100_nm_grains_cm-1": {"50%": 102, "90%": 300}, "percent_of_heat_by_the_lowest_three_branches_in_100_nm_grains": 60, "lattice_thermal_diffusivity_mm2_per_s": 2.4, "isochoric_heat_capacity_MJ_per_m3_K": 2.82, "heat_carriers": {"median_free_path_nm": 31, "median_speed_km_per_s": 3.8, "median_lifetime_ps": 7.7, "percent_of_heat_capacity_that_carries_half_the_heat": 0.76}, "frequency_below_which_heat_is_carried_cm-1": {"50%": 87, "90%": 237}, "percent_of_heat_by_frequency_cm-1": {"0 to 50": 19, "50 to 100": 42, "100 to 150": 18, "150 to 200": 7, "200 to 250": 4, "250 to 300": 2, "300 to 350": 1, "350 to 400": 1, "over 400": 5}, "percent_of_heat_by_branch": {"1": 18, "2": 25, "3": 28, "4": 4, "5": 3, "6": 1, "7 to 60": 22}, "modes_that_carry_the_most_heat": [{"branch": 3, "at": "q = (1/9, 0, 0)", "equivalent_wavevectors": 2, "frequency_cm-1": 62, "speed_km_per_s": 7.2, "lifetime_ps": 23, "percent_of_heat": 3.9}, {"branch": 3, "at": "q = (1/9, 0, −1/5)", "equivalent_wavevectors": 2, "frequency_cm-1": 58, "speed_km_per_s": 7.2, "lifetime_ps": 22, "percent_of_heat": 3.6}, {"branch": 3, "at": "q = (0, 1/7, 1/5)", "equivalent_wavevectors": 4, "frequency_cm-1": 92, "speed_km_per_s": 7.2, "lifetime_ps": 11, "percent_of_heat": 3.4}, {"branch": 3, "at": "q = (0, 1/7, 0)", "equivalent_wavevectors": 2, "frequency_cm-1": 62, "speed_km_per_s": 6.9, "lifetime_ps": 15, "percent_of_heat": 2.8}, {"branch": 3, "at": "q = (1/9, 1/7, 0)", "equivalent_wavevectors": 4, "frequency_cm-1": 88, "speed_km_per_s": 6.9, "lifetime_ps": 8.7, "percent_of_heat": 2.5}, {"branch": 2, "at": "q = (0, 1/7, 0)", "equivalent_wavevectors": 2, "frequency_cm-1": 40, "speed_km_per_s": 4.5, "lifetime_ps": 27, "percent_of_heat": 2.1}, {"branch": 3, "at": "q = (1/9, 1/7, −1/5)", "equivalent_wavevectors": 4, "frequency_cm-1": 83, "speed_km_per_s": 6.8, "lifetime_ps": 7.7, "percent_of_heat": 2.1}, {"branch": 3, "at": "q = (0, 0, 1/5)", "equivalent_wavevectors": 2, "frequency_cm-1": 63, "speed_km_per_s": 7.1, "lifetime_ps": 12, "percent_of_heat": 2.0}], "heat_capacity_weighted_anharmonic_linewidth_percent_of_frequency": 1.9, "cubic_forces_at_classical_thermal_displacements_percent_of_harmonic": 15, "four_phonon_percent_of_heat_carrying_phonons_scattering": 8, "tunnelling_percent_of_conductivity": 9}, "ground_state": {"method": "r²SCAN", "program": "dft", "energy_above_hull_meV_per_atom": 0, "magnetic_order": "none"}, "notes_on_the_results": {"notes": ["The direction of the lowest principal value lies along b.", "The conductivity would be 9% higher without four-phonon scattering, and unchanged in the relaxation-time approximation.", "Our own correction for the longest sound waves, which phono3py's mesh samples poorly, gives 15% of the conductivity.", "The grains' walls are taken to scatter every phonon. The conductivity in grains includes 0.60 W/(m K) of tunnelling, which was calculated again with the walls' scattering added to the modes' widths. The values by axis within one grain include tunnelling.", "Tunnelling isn't calculated again for the mean values without four-phonon scattering and with one isotope of each element, but is held at 0.60 W/(m K).", "By the fitted force constants, the lowest optical mode at Γ is 119 cm⁻¹, with 43% of its kinetic energy on Sb, 25% on O (14% on O1 and 10% on O2) and 23% on Ca; and the lowest mode of the waves that double the cell, at q = (0, 0, 1/2), is 85 cm⁻¹, moving the atoms mostly along a, with 37% of its kinetic energy on Sb, 26% on O (10% on O1), 21% on Ca and 17% on Ga. A mode can be low because its atoms are heavy, so these shares needn't show which atom is held most loosely.", "A separate calculation of its harmonic spectrum, by frozen waves, found no imaginary mode at its own wavevectors."]}, "run_times": {"this_property": ["Drawing of randomly displaced supercells: 2 s on 4 vCPUs (Intel Xeon).", "r²SCAN single point, 68 runs: from 7 s (100 atoms, 4 k-points) to 21 s (100 atoms, 2×2×2 k-mesh) on 16 vCPUs, summing to 14 min.", "r²SCAN single point, 6 runs (60 atoms, 6 k-points): 21 to 23 s each on 4 vCPUs (AMD EPYC), summing to 2.2 min.", "r²SCAN DFPT permittivity and Born charges with their ground state (20 atoms, 36 k-points, further k-points of its own for the field's response): 20 s on 16 vCPUs (AMD EPYC).", "phono3py and FourPhonon, phonon Boltzmann transport with three-phonon scattering and randomly sampled four-phonon processes, after a fit of force constants to given forces (20 atoms, 315 three-phonon q-points): 4.2 min on 16 vCPUs (AMD EPYC).", "Together these used 5.0 vCPU-hours."]}}